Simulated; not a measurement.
{"formula": "C9H3Co2FO6", "space_group": "C2/c", "property": "orbital make-up of the electronic states", "method": {"name": "r²SCAN+rVV10, with Löwdin's projections of the states", "program": "our DFT code", "known_error": "In our tests on 61 crystals, our DFT code and VASP agreed within 0.05 eV on a centre and 1 point on a share nine times in ten, but another choice of orbitals often changes a share by 10 to 60% of itself, and typically moves a centre by 0.1 eV, or by 0.3 for an early metal's d and 0.7 for a metal's p."}, "notes": ["Our DFT code projects the states on free atoms' orbitals, made orthogonal by Löwdin's method, and our own script averages over energy, so counts and shares are approximate.", "A shell's centre is the mean energy of the middle 80% of its filled states, over all its element's atoms, and its marks are the means around their 10% and 90% points. Its count includes its share of the bonds, so a formally empty shell has one too.", "What a shell has below the lowest energy that is counted, as in the 2s bands of N, O and F, is left out, so its count can be short.", "Energies are from the valence-band top, and states are counted down to −12 eV. A shell may have gaps between its marks, so its centre is a mean and needn't be a level. Weight in a distant band can pull a mark far out, and the centre too.", "The shares of the highest filled and the lowest empty state are means over any states that are degenerate with them. Those within 0.3 eV can differ, since a flatter band nearby can outweigh that state.", "The rest of the states lies in shells that aren't named, such as most elements' outer s, or in no orbital, as between the atoms. Most metals' empty p shells aren't projected on, so their neighbours' counts and shares take in part of that weight.", "The remaining notes are on the crystal's structure and ground state.", "Without a U, the gap in r²SCAN+rVV10 of a compound with moments on an open d shell can be several times too narrow.", "r²SCAN+rVV10 can choose the wrong magnetic order, or give one to a crystal that really has none."], "structure": {"cell": {"a": 10.492, "b": 18.817, "c": 5.024, "beta": 114.93}, "sites": [["Co", "8f", 0.1499, 0.0529, 0.1216], ["H", "4e", 0, 0.5384, 0.25], ["H", "8f", 0.1587, 0.2641, 0.1926], ["C", "4e", 0, 0.596, 0.25], ["C", "4e", 0, 0.7432, 0.25], ["C", "4e", 0, 0.8225, 0.25], ["C", "8f", 0.09, 0.2935, 1], ["C", "8f", 0.0937, 0.3673, 0.9946], ["C", "8f", 0.1968, 0.4098, 0.2409], ["O", "8f", 0.0717, 0.1471, 0.9903], ["O", "8f", 0.222, 0.3958, 0.4999], ["O", "8f", 0.2463, 0.0386, 0.8391], ["F", "4e", 0, 0.0109, 0.25]], "relaxed_in": "r²SCAN+rVV10", "starting_structure": "a measured one from the Crystallography Open Database"}, "values": {"filled_shells": {"Co 3d": {"electrons_per_atom": 7.2, "centre_eV": -1.93, "lower_mark_eV": -5.2, "upper_mark_eV": -0.1}, "H 1s": {"electrons_per_atom": 0.6, "centre_eV": -6.21, "lower_mark_eV": -8.6, "upper_mark_eV": -4.3}, "C 2p": {"electrons_per_atom": 2.3, "centre_eV": -5.7, "lower_mark_eV": -9.4, "upper_mark_eV": -2.0}, "O 2p": {"electrons_per_atom": 4.7, "centre_eV": -4.82, "lower_mark_eV": -8.8, "upper_mark_eV": -1.9}, "F 2p": {"electrons_per_atom": 5.7, "centre_eV": -5.62, "lower_mark_eV": -6.9, "upper_mark_eV": -3.2}}, "shares_within_0.3_eV_of_the_valence_band_top_percent": {"Co 3d": 89, "O 2p": 7, "F 2p": 2, "C 2p": 2, "the rest": 1}, "shares_within_0.3_eV_of_the_conduction_band_bottom_percent": {"Co 3d": 84, "C 2p": 9, "O 2p": 4, "F 2p": 1, "the rest": 2}, "shares_of_the_highest_filled_state_percent": {"Co 3d": 92, "O 2p": 6, "C 2p": 1, "F 2p": 1, "the rest": 1}, "shares_of_the_lowest_empty_state_percent": {"Co 3d": 82, "C 2p": 10, "O 2p": 4, "F 2p": 1, "the rest": 2}}, "ground_state": {"method": "r²SCAN+rVV10", "program": "our DFT code", "energy_above_hull_meV_per_atom": 171, "magnetic_order": "antiferromagnetic"}, "run_times": {"this_property": ["Our DFT code, r²SCAN+rVV10 single point with density of states (42 atoms, 5×5×5 k-mesh, 12×12×12 k-mesh for the density of states, spin-polarised): 20 min on 16 vCPUs (AMD EPYC)."]}}